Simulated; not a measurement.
{"formula": "HfTiMoCo", "space_group": "F-43m", "property": "altermagnetism and spin splitting", "method": {"name": "r²SCAN", "program": "dft", "known_error": "Its classing of a given order agreed with a second analysis for all 137 antiferromagnets in our tests, so it is as sure as the calculated order and structure."}, "notes": ["In the calculated order, spins are opposed in half of the Co–Co pairs at 4.45 Å and in all at 6.29 Å. The real crystal's pattern can be another.", "The values leave out spin–orbit coupling.", "The remaining notes are on the crystal's structure and ground state.", "r²SCAN puts the magnetic metals Cr, Fe and Co too low in energy beside many of their compounds, so one that has been made can seem unstable, most of all where that element is among its competing phases."], "caution": "The crystal's structure or ground state is in some doubt; see the notes after the results.", "structure": {"cell": {"a": 6.288}, "sites": [["Hf", "4a", 0, 0, 0], ["Ti", "4b", 0.5, 0.5, 0.5], ["Mo", "4c", 0.25, 0.25, 0.25], ["Co", "4d", 0.75, 0.75, 0.75]], "relaxed_in": "r²SCAN", "starting_structure": "a calculated one from the Alexandria database"}, "values": {"is_altermagnet": false, "largest_spin_moment_within_a_sphere_μB": 0.82}, "ground_state": {"method": "r²SCAN", "program": "dft", "energy_above_hull_meV_per_atom": 128, "magnetic_order": "antiferromagnetic"}, "notes_on_the_results": {"notes": ["It isn't an altermagnet, since a translation takes one spin's atoms to the other's, which makes the two spins' bands the same at every k-point. None of the orders that were searched is one.", "The remaining notes are on the crystal's structure and ground state.", "Only some starts reach its moments, and DFT often gives such a metal moments that the real one lacks, so this one's may not be real.", "In its magnetic order, a distortion strains the crystal by up to 0.2%, which is averaged out in the structure that is given."]}}